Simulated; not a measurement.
{"formula": "C7H4BrN", "space_group": "P2_1/c", "property": "orbital make-up of the electronic states", "method": {"name": "r²SCAN+rVV10, with Löwdin's projections of the states", "program": "our DFT code", "known_error": "In our tests on 61 crystals, our DFT code and VASP agreed within 0.05 eV on a centre and 1 point on a share nine times in ten, but another choice of orbitals often changes a share by 10 to 60% of itself, and typically moves a centre by 0.1 eV, or by 0.3 for an early metal's d and 0.7 for a metal's p."}, "notes": ["Our DFT code projects the states on free atoms' orbitals, made orthogonal by Löwdin's method, and our own script averages over energy, so counts and shares are approximate.", "A shell's centre is the mean energy of the middle 80% of its filled states, over all its element's atoms, and its marks are the means around their 10% and 90% points. Its count includes its share of the bonds, so a formally empty shell has one too.", "What a shell has below the lowest energy that is counted, as in the 2s bands of N, O and F, is left out, so its count can be short.", "Energies are from the valence-band top, and states are counted down to −12 eV. A shell may have gaps between its marks, so its centre is a mean and needn't be a level. Weight in a distant band can pull a mark far out, and the centre too.", "The shares of the highest filled and the lowest empty state are means over any states that are degenerate with them. Those within 0.3 eV can differ, since a flatter band nearby can outweigh that state.", "The rest of the states lies in shells that aren't named, such as most elements' outer s, or in no orbital, as between the atoms.", "These states are calculated without spin–orbit coupling, which would split Br 4p.", "The remaining notes are on the crystal's structure and ground state.", "In a crystal of molecules, the gap in r²SCAN+rVV10 was typically 35 to 45% narrower than by G₀W₀ in our tests."], "values": {"filled_shells": {"C 2p": {"electrons_per_atom": 2.8, "centre_eV": -4.32, "lower_mark_eV": -9.3, "upper_mark_eV": -0.6}, "H 1s": {"electrons_per_atom": 0.7, "centre_eV": -5.22, "lower_mark_eV": -9.4, "upper_mark_eV": -2.7}, "N 2p": {"electrons_per_atom": 3.5, "centre_eV": -2.82, "lower_mark_eV": -3.9, "upper_mark_eV": -1.3}, "Br 4p": {"electrons_per_atom": 5.0, "centre_eV": -1.97, "lower_mark_eV": -5.2, "upper_mark_eV": -0.3}}, "shares_within_0.3_eV_of_the_valence_band_top_percent": {"C 2p": 65, "Br 4p": 30, "N 2p": 5, "the rest": 1}, "shares_within_0.3_eV_of_the_conduction_band_bottom_percent": {"C 2p": 77, "N 2p": 17, "Br 4p": 1, "the rest": 4}, "shares_of_the_highest_filled_state_percent": {"C 2p": 65, "Br 4p": 29, "N 2p": 5, "the rest": 1}, "shares_of_the_lowest_empty_state_percent": {"C 2p": 76, "N 2p": 17, "Br 4p": 2, "the rest": 5}}, "structure": {"cell": {"a": 3.828, "b": 10.081, "c": 16.318, "beta": 95.21}, "sites": [["C", "4e", 0.0215, 0.1355, 0.3396], ["C", "4e", 0.0775, 0.1943, 0.483], ["C", "4e", 0.092, 0.6857, 0.5349], ["C", "4e", 0.1332, 0.105, 0.4205], ["C", "4e", 0.1436, 0.7428, 0.6796], ["C", "4e", 0.199, 0.6542, 0.6158], ["C", "4e", 0.2517, 0.7114, 0.7629], ["H", "4e", 0.0631, 0.0668, 0.2905], ["H", "4e", 0.1391, 0.6172, 0.4861], ["H", "4e", 0.1671, 0.1721, 0.5465], ["H", "4e", 0.2649, 0.0114, 0.4338], ["N", "4e", 0.3391, 0.688, 0.8312], ["Br", "4e", 0.41, 0.0126, 0.1401]], "relaxed_in": "r²SCAN+rVV10", "starting_structure": "a measured one from the Crystallography Open Database"}, "ground_state": {"method": "r²SCAN+rVV10", "program": "our DFT code", "energy_above_hull_meV_per_atom": 387, "magnetic_order": "none"}, "notes_on_the_results": {"notes": ["The remaining notes are on the crystal's structure and ground state.", "Its volume ends 5% smaller than in the measured structure from which it began. The calculation leaves out thermal and zero-point expansion."]}, "run_times": {"this_property": ["Our DFT code, r²SCAN+rVV10 single point with density of states (52 atoms, 63 k-points, 360-point k-mesh for the density of states): 85 s on 16 vCPUs (AMD EPYC)."]}}